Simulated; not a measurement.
{"formula": "Sc2NiRu3", "space_group": "R-3m", "property": "relaxed structure and formation energy", "method": {"name": "r²SCAN", "program": "dft", "known_error": "On alloys and other crystals with few anions or none in our tests, it missed measured formation enthalpies by 0.05 eV per atom and volumes by 1.5% on average. Its competing phases and elements may have used any of our builds. Put on one zero, their energies agreed within 0.13 meV per atom in nine of ten, but about one magnetic run in fifty ended in another state."}, "notes": ["A learned potential took the relaxation's first steps, and DFT finished it. No distortion of lower symmetry was looked for, except any that an order of spins or orbitals brings, so the crystal may be unstable against one.", "The hull is built from a list of measured and predicted phases of these elements, in the same method. Most of those were relaxed by a learned potential and then loosely by DFT, which in a few left the potential's cell as it was.", "In our tests the cohesive energies of 22 transition metals missed by 0.4 eV per atom on average, and a compound carries its elements' errors in proportion.", "The states at the Fermi level are averaged over about 0.1 eV.", "The formation energy is relative to hcp Sc (ferromagnetic in r²SCAN, unlike the real metal; the moments lower that metal by about 40 meV per Sc atom), ferromagnetic fcc Ni and hcp Ru.", "Our list of phases has no other structure of this formula, so none was compared."], "structure": {"cell": {"a": 5.084, "c": 12.434}, "sites": [["Sc", "6c", 0, 0, 0.3767], ["Ni", "3a", 0, 0, 0], ["Ru", "9d", 0.5, 0, 0.5]], "relaxed_in": "r²SCAN", "before_relaxation": {"source": "a calculated one from the Alexandria database", "space_group": "R-3m", "cell": {"a": 5.132, "c": 12.519}, "sites": [["Sc", "6c", 0, 0, 0.3766], ["Ni", "3a", 0, 0, 0], ["Ru", "9d", 0.5, 0, 0.5]]}}, "values": {"formation_energy_eV_per_atom": -0.424, "energy_above_hull_meV_per_atom": 1, "cohesive_energy_eV_per_atom": 5.69, "band_gap_eV": 0.0, "states_at_fermi_level_per_eV_per_atom": 0.5, "unenhanced_sommerfeld_coefficient_mJ_per_K2_per_mol_of_atoms": 1.18, "density_g_per_cm3": 8.09, "volume_Å3_per_atom": 15.46, "magnetic_order": "none", "dimensions_of_bonding": 3, "is_polar": false, "nearest_neighbours_Å": {"Ni–Ru": 2.54, "Sc–Ru": 2.97}, "neighbours": {"Sc": "9 Ru (6 at 2.97 and 3 at 3.00 Å), 3 Ni at 2.98 Å and 4 Sc (1 at 3.07 and 3 at 3.13 Å)", "Ni": "6 Ru at 2.54 Å and 6 Sc at 2.98 Å [icosahedron]", "Ru": "2 Ni at 2.54 Å, 4 Ru at 2.54 Å and 6 Sc (4 at 2.97 and 2 at 3.00 Å) [icosahedron]"}, "lowest_mixture_of_other_formulas": [{"formula": "ScRu2", "space_group": "P6_3/mmc", "share_of_atoms": 0.5, "formation_energy_eV_per_atom": -0.404, "structure_is_from": "the Materials Project"}, {"formula": "ScNiRu", "space_group": "Imma", "share_of_atoms": 0.5, "formation_energy_eV_per_atom": -0.446, "structure_is_from": "Alexandria"}], "energy_above_that_mixture_meV_per_atom": 1}, "notes_on_the_results": {"notes": ["The relaxed crystal is itself among the listed phases, one built by analogy with a form of Y₂NiRu₃.", "No lower state came from starting with parallel or opposed spins."]}, "run_times": {"relaxation_and_ground_state": ["The learned potential PET-OMat, first guess at the structure, which DFT may not use (6 atoms): 12 s on 4 vCPUs (AMD EPYC).", "r²SCAN single point, 11 runs: from 5 s (6 atoms, 432 k-points, light settings) to 45 s (12 atoms, 242 k-points, spin-polarised, light settings) on 4 vCPUs (AMD EPYC), summing to 2.5 min.", "r²SCAN single point, 3 runs (12 atoms, spin-polarised, light settings): from 21 s (216 k-points) to 39 s (256 k-points) on 16 vCPUs (AMD EPYC), summing to 83 s.", "r²SCAN relaxation (6 atoms, 432 k-points, 5 steps): 15 s on 4 vCPUs (AMD EPYC).", "r²SCAN single point with band energies (6 atoms, 8×8×8 k-mesh, bands at 247 k-points): 11 s on 4 vCPUs (AMD EPYC).", "Together these used 35 vCPU-minutes."]}}